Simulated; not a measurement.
{"formula": "KIn2F7", "space_group": "Immm", "property": "band gap", "method": {"name": "HSE06, without phonons or spin–orbit coupling, but for the values that name the coupling", "program": "dft"}, "notes": ["Coordinates of k are in the reciprocal axes of the conventional cell."], "values": {"band_gap_eV": 6.2, "gap_type": "direct", "valence_top_at": "Γ", "conduction_bottom_at": "Γ", "least_direct_gap_eV": 6.2, "band_gap_with_spin_orbit_eV": 6.2}, "structure": {"cell": {"a": 6.662, "b": 8.186, "c": 10.788}, "sites": [["K", "2a", 0, 0, 0], ["K", "2d", 0.5, 0, 0.5], ["In", "8l", 0, 0.2465, 0.308], ["F", "4h", 0, 0.2004, 0.5], ["F", "4i", 0, 0, 0.2601], ["F", "4j", 0.5, 0, 0.1666], ["F", "16o", 0.1888, 0.2696, 0.1438]], "relaxed_in": "r²SCAN", "starting_structure": "a measured one from the Crystallography Open Database"}, "ground_state": {"method": "r²SCAN", "program": "dft", "energy_above_hull_meV_per_atom": 0, "band_gap_eV": 4.81, "magnetic_order": "none"}, "notes_on_the_results": {"notes": ["The valence bands are as high at the zone-boundary point k = (0, 0.5, 0.5), to within 0.01 eV.", "Spin–orbit coupling doesn't change the gap in r²SCAN on this structure, and so is taken not to change HSE06's.", "The remaining notes are on the crystal's structure and ground state.", "The crystal's relaxation began in space group P2_1/m with 40 atoms in the primitive cell, and ended within 0.03 Å of the higher symmetry of space group Immm."], "on_the_method": {"known_error": "In our tests on 19 halides to which it gave over 6 eV, HSE06 was 2 eV narrower than the measured gap on average."}}, "run_times": {"this_property": ["HSE06 single point with band energies (20 atoms, 3×3×3 k-mesh, bands at 5 k-points): 23 s on 16 vCPUs (AMD EPYC).", "r²SCAN+SOC single point with band energies (20 atoms, 45 k-points, with a search for the band edges over many further k-points): 14 s on 16 vCPUs (AMD EPYC).", "Together these used 9.9 vCPU-minutes.", "Of these, the runs added for a study of the band edges with spin–orbit coupling (methods run: r²SCAN+SOC) used 3.7 vCPU-minutes.", "A calculation may also rest on runs that weren't added for it."]}}